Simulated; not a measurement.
{"formula": "HfTa2Al2", "space_group": "P4/mbm", "property": "electric field gradients and quadrupole couplings", "method": {"name": "r²SCAN", "program": "dft", "known_error": "In our tests on 74 crystals, 83 quadrupole couplings of various elements lay typically 10% from the measured ones, and within 25% four times in five, though small ones can be far off."}, "notes": ["The gradients are for atoms at rest. Vzz is the tensor's principal value of largest size. A coupling is the size of eQVzz/h, for the isotope's tabulated quadrupole moment Q (Stone, IAEA, INDC(NDS)-0833, 2021).", "Spin–orbit coupling is left out, which can move the gradients at and beside Hf and Ta. In our tests it moved some heavy elements' by next to nothing, and Bi's in Bi₂Se₃ by over half."], "caution": "Some of these results are doubtful; see the notes after them.", "values": {"sites": {"Hf": {"Vzz_1e21_V_per_m2": -0.99, "asymmetry": 0.0, "isotope": "177Hf", "quadrupole_coupling_size_MHz": 80.6, "highest_NQR_line_MHz": 17.3}, "Ta": {"Vzz_1e21_V_per_m2": -14.9, "asymmetry": 0.05, "isotope": "181Ta", "quadrupole_coupling_size_MHz": 1143, "highest_NQR_line_MHz": 245}, "Al": {"Vzz_1e21_V_per_m2": 0.77, "asymmetry": 0.13, "Vzz_axis": "along c", "isotope": "27Al", "quadrupole_coupling_size_MHz": 2.73, "highest_NQR_line_MHz": 0.815}}}, "structure": {"cell": {"a": 7.168, "c": 3.427}, "sites": [["Hf", "2a", 0, 0, 0], ["Ta", "4h", 0.1736, 0.6736, 0.5], ["Al", "4g", 0.3767, 0.8767, 0]], "relaxed_in": "r²SCAN", "starting_structure": "a calculated one from the Alexandria database"}, "ground_state": {"method": "r²SCAN", "program": "dft", "energy_above_hull_meV_per_atom": 76, "magnetic_order": "none"}, "notes_on_the_results": {"notes": ["By Löwdin's projections, Al's p orbital along the axis of Vzz holds 0.81 electrons, and the two across it 0.84 each on average. These counts move charge from anions to cations, so they compare only between sites with like neighbours, and to about 0.03 electron. In our tests an imbalance of under 0.2 electron followed the gradient poorly.", "At Hf and Ta, a coarser mesh of k-points may change the gradient by up to a quarter, or by 0.04 × 10²¹ V/m² where it is small."]}, "run_times": {"this_property": ["r²SCAN single point with electric field gradients (10 atoms, 2,176 k-points): 15 s on 16 vCPUs (AMD EPYC).", "r²SCAN single point with electric field gradients (10 atoms, 1,078 k-points): 21 s on 4 vCPUs (AMD EPYC).", "r²SCAN single point (10 atoms, 500 k-points): 17 s on 4 vCPUs (AMD EPYC).", "Together these used 6.5 vCPU-minutes."]}}